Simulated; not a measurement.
{"formula": "BaPd2Ge", "space_group": "Pmmn", "property": "electric field gradients and quadrupole couplings", "method": {"name": "r²SCAN", "program": "our DFT code", "known_error": "In our tests on 74 crystals, 83 quadrupole couplings of various elements lay typically 10% from the measured ones, and within 25% four times in five, though small ones can be far off."}, "notes": ["The gradients are for atoms at rest. Vzz is the tensor's principal value of largest size. A coupling is the size of eQVzz/h, for the isotope's tabulated quadrupole moment Q (Stone, IAEA, INDC(NDS)-0833, 2021).", "The gradient at Pd is what is left of large parts that cancel. In our repeats of gradients over 0.3 × 10²¹ V/m² that passed our other checks, our DFT code's and VASP's sizes differed by over a quarter at 3 of 36 sites of Pd and 12 of 55 of Pt."], "caution": "Some of these results are doubtful; see the notes after them.", "values": {"sites": {"Ba": {"Vzz_1e21_V_per_m2": -14.8, "asymmetry": 0.06, "Vzz_axis": "along c", "isotope": "137Ba", "quadrupole_coupling_size_MHz": 84.6, "highest_NQR_line_MHz": 42.3}, "Pd": {"Vzz_1e21_V_per_m2": 12.8, "asymmetry": 0.09, "isotope": "105Pd", "quadrupole_coupling_size_MHz": 205, "highest_NQR_line_MHz": 61.3}, "Ge": {"Vzz_1e21_V_per_m2": 5.38, "asymmetry": 0.26, "isotope": "73Ge", "quadrupole_coupling_size_MHz": 25.5, "highest_NQR_line_MHz": 4.23}}}, "structure": {"origin_choice": 2, "cell": {"a": 4.413, "b": 7.056, "c": 6.069}, "sites": [["Ba", "2a", 0.25, 0.25, 0.1335], ["Pd", "4e", 0.25, 0.0571, 0.6186], ["Ge", "2b", 0.25, 0.75, 0.3916]], "relaxed_in": "r²SCAN", "starting_structure": "a calculated one from the Alexandria database"}, "ground_state": {"method": "r²SCAN", "program": "our DFT code", "energy_above_hull_meV_per_atom": 23, "magnetic_order": "none"}, "notes_on_the_results": {"notes": ["At Pd and Ge, a coarser mesh of k-points may change the gradient by up to a quarter, or by 0.04 × 10²¹ V/m² where it is small."]}, "run_times": {"this_property": ["Our DFT code, r²SCAN single point with electric field gradients, 2 runs (8 atoms): 14 s (1,008 k-points) and 20 s (2,080 k-points) on 16 vCPUs (AMD EPYC)."]}}